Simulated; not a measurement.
{"formula": "Cd3ZnTe4", "space_group": "P-43m", "property": "point defect", "of": {"defect": "Te on Zn's site"}, "method": {"name": "HSE06 supercell at one k-point, with the atoms relaxed from where r²SCAN+rVV10 left them after a search in PBEsol, and corrected for its size, with r²SCAN+rVV10's changes of energy in a larger supercell of 96 atoms", "program": "VASP 6.6.1, with our DFT code for the band gap and the permittivities, and pydefect 0.10.1 for the correction", "known_error": "This sort of defect wasn't checked systematically, but donors' levels deeper than 0.1 eV were 0.3 eV from measured ones on average, and anion vacancies' 0.5 eV; those tests had no larger supercell and no relaxation in the hybrid."}, "notes": ["Charges from +4 to −4 were calculated, in a supercell of 48 atoms whose images lie 11.1 Å apart. There, at one mean-value k-point, away from Γ, VASP relaxed 35 defect structures with PBEsol, and then, with r²SCAN+rVV10, the best at each charge that the defect held. A relaxation stops, often at its first step in the second functional, once it is predicted to gain under 4 meV more in the first or 8 meV in the second, and that gain is counted. One that runs out of steps may have up to 50 meV left. The size correction (after Kumagai and Oba) uses a static permittivity of 10.5.", "Only the nearest neighbours are listed, so longer bonds may be left out.", "The remaining notes are on the crystal's structure and ground state.", "The gap in r²SCAN+rVV10 is typically 20 to 30% too narrow, by our tests.", "With spin–orbit coupling a gap in r²SCAN+rVV10 is usually too narrow, so it needn't be nearer the real one than the gap without."], "caution": "Some of these results are doubtful; see the notes after them.", "values": {"host_band_gap_eV": 1.71, "stable_charges": [2, 1, 0, -1, -2], "transition_levels": [{"charges": "+2/+1", "above_valence_band_eV": 0.24, "below_conduction_band_eV": 1.47}, {"charges": "+1/0", "above_valence_band_eV": 0.42, "below_conduction_band_eV": 1.29}, {"charges": "0/-1", "above_valence_band_eV": 1.47, "below_conduction_band_eV": 0.24}, {"charges": "-1/-2", "above_valence_band_eV": 1.53, "below_conduction_band_eV": 0.18}], "capture_of_a_carrier": {"charge_before": 1, "captures": "electron", "zero_phonon_line_eV": 1.29, "relaxation_energy_eV": 0.47, "mean_phonon_energy_meV": 15, "huang_rhys_factor": null, "classical_barrier_to_nonradiative_capture_eV": 0.36, "emission_peak_if_radiative_eV": 0.82, "emission_width_at_300_K_eV": 0.37}}, "structure": {"cell": {"a": 6.406}, "sites": [["Cd", "3c", 0, 0.5, 0.5], ["Zn", "1a", 0, 0, 0], ["Te", "4e", 0.2393, 0.2393, 0.2393]], "relaxed_in": "r²SCAN+rVV10", "starting_structure": "an ordered model of a disordered alloy, made by putting other elements into a structure from the Materials Project or the Crystallography Open Database and relaxing it with the learned potential PET-OMat"}, "ground_state": {"method": "r²SCAN+rVV10", "program": "our DFT code", "energy_above_hull_meV_per_atom": 8, "magnetic_order": "none"}, "notes_on_the_results": {"notes": ["VASP then relaxed the perfect cell and eight of the defect's structures in HSE06, on the same lattice but without dispersion forces. The perfect cell's atoms moved by up to 0.01 Å, which gained 0.01 eV, and the defect's structures were given the same moves beforehand. The valence-band top is the perfect cell's highest level, moved by r²SCAN's step from its k-point to the true top, and the gap of 1.7 eV is HSE06's by our DFT code. These values leave out spin–orbit coupling, which narrows the ground state's gap by 0.26 eV.", "With r²SCAN+rVV10, VASP also relaxed the states that are stable or nearly so in a larger supercell, of 96 atoms whose images lie 15.7 Å apart, and corrected them likewise. That changed their energies by −0.03 eV at +2, +0.01 eV at +1, −0.02 eV at 0, −0.02 eV at −1 and +0.11 eV at −2. HSE06 wasn't run in that cell, and its energies at those charges are given the same changes. A still larger cell might move a level by up to as much again, either way.", "As the Fermi level rises through the gap, the defect's charge goes from +2 to +1, then 0, then −1, then −2. (+2/+1) lies 0.24 eV above the valence-band top and 1.47 eV below the conduction-band bottom. (+1/0) lies 0.42 eV above the valence-band top and 1.29 eV below the conduction-band bottom. (0/−1) lies 1.47 eV above the valence-band top and 0.24 eV below the conduction-band bottom. (−1/−2) lies 1.53 eV above the valence-band top and 0.18 eV below the conduction-band bottom.", "Counting from the valence-band top, the study from r²SCAN+rVV10's energies, in the same gap, has (+2/+1) at 0.15 eV; (+1/0) at 0.43 eV; (0/−1) at 1.29 eV; (−1/−2) at 1.47 eV.", "At a charge of +2, it has 4 Te at 2.92 Å, where Zn had 4 Te at 2.66 Å. At a charge of +1, with one unpaired electron and 85% of the atoms' spin on two Te, it has 4 Te at 2.91 to 3.32 Å, where Zn had 4 Te at 2.66 Å, and lies 0.6 Å off the site. At a charge of 0, it has 3 Te at 2.87 to 2.93 Å, where Zn had 4 Te at 2.66 Å (of which 1 Te is now 3.72 Å away), and lies 1.0 Å off the site. At a charge of −1, with one unpaired electron and 57% of the atoms' spin on one Te, it has 3 Te at 2.82 to 3.23 Å and 1 Cd at 3.03 Å, where Zn had 4 Te at 2.66 Å (of which 1 Te is now 3.75 Å away), and lies 1.4 Å off the site, and one Te atom has moved 1.3 Å away from the defect's site. At a charge of −2, it has 2 Te at 2.85 to 3.11 Å and 2 Cd at 2.92 to 2.99 Å, where Zn had 4 Te at 2.66 Å (of which 2 Te are now 3.79 Å away), and lies 1.8 Å off the site, and one Te atom has moved 1.6 Å away from the defect's site.", "The defect's own relaxation in HSE06 gained 0.04 eV at +3, 0.03 eV at +2, 0.05 eV at +1, 0.03 eV at 0, 0.02 eV at −1, 0.01 eV at −2, 0.01 eV at −3 and 0.01 eV at −4.", "At a charge of +1 the defect can capture an electron from the conduction-band bottom, which frees 1.29 eV. The atoms then move, by 17.8 amu^½ Å in mass-weighted distance, and give 0.47 eV to phonons, so the emission peaks at 0.82 eV. Of that relaxation, 0.07 eV is the correction for the cell's size, mostly for the ions' polarisation beyond it. The motion and its forces are only those within the cell. By the forces that set off that motion, the phonons' mean energy is 15 meV, and so the Huang–Rhys factor is 32. That makes the band 0.20 eV wide at half its height in the cold, and 0.37 eV at 300 K. The two states' parabolas cross 0.36 eV up, which is the classical barrier to capture without light. Any error in HSE06's gap passes into these energies. Stiff modes rule the phonons' mean energy, and far softer ones the atoms' motion, so that Huang–Rhys factor can't be trusted. In our one test, HSE06 put the emission of C in GaN 0.6 eV too low.", "At a charge of −4 at least one starting structure didn't settle, or rearranged the whole cell, and is left out. That near the valence-band top, and at so high a charge, (+2/+1) may not lie in the gap at all, given the error of the correction for the cell's size. That near the conduction-band bottom, and at so high a charge, (−1/−2) may not lie in the gap at all, given the error of the correction for the cell's size.", "The charges +1 and −1 are stable by 0.09 eV at most, which is within this method's error, so they may not all be stable."]}, "run_times": {"this_property": ["Our DFT code, r²SCAN single point, 2 runs (8 atoms): 6 s (32 k-points) and 8 s (128 k-points) on 4 vCPUs (AMD EPYC).", "Our DFT code, r²SCAN single point with band energies, 3 runs (8 atoms): from 8 s (32 k-points, bands at 19 k-points) to 10 s (5×5×5 k-mesh, bands at 4 k-points) on 4 vCPUs (AMD EPYC), summing to 26 s.", "Our DFT code, HSE06 single point with band energies (8 atoms, 54 k-points, bands at 1 k-point): 37 s on 16 vCPUs (AMD EPYC).", "Our DFT code, r²SCAN DFPT Γ-point phonons, permittivity and Born charges with their ground state (8 atoms, 5×5×5 k-mesh, 7×7×7 k-mesh for the density and further k-points of its own for the field's response): 77 s on 16 vCPUs (AMD EPYC).", "pydefect, finite-size charge corrections, 49 runs: 2 to 4 s each on 4 vCPUs, summing to 1.7 min.", "Its runs, timed or not, include those on the perfect crystal, and the semilocal search for the defect's structures."]}}